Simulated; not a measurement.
{"formula": "Sr2MgSb2", "space_group": "Cmc2_1", "property": "point defect", "of": {"defect": "interstitial Sb"}, "method": {"name": "HSE06 supercell at one k-point, with the atoms held where r²SCAN+rVV10 left them after a search in PBEsol, and corrected for its size", "program": "VASP 6.6.1, with our DFT code for the band gap and the permittivities, and pydefect 0.10.1 for the correction", "known_error": "This sort of defect wasn't checked systematically, but donors' levels deeper than 0.1 eV were 0.3 eV from measured ones on average, and anion vacancies' 0.5 eV; it binds localised holes less deeply than our study in r²SCAN, by up to 2 eV in the widest gaps."}, "notes": ["Charges from +3 to −3 were calculated, in a supercell of 50 atoms whose images lie 12.2 Å apart. There, at one mean-value k-point, away from Γ, VASP relaxed 24 defect structures with PBEsol, and then, with r²SCAN+rVV10, the best at each charge that the defect held. A relaxation stops, often at its first step in the second functional, once it is predicted to gain under 4 meV more in the first or 8 meV in the second, and that gain is counted. One that runs out of steps may have up to 50 meV left. The size correction (after Kumagai and Oba) uses a static permittivity of 13.9 to 14.4 by axis.", "Each charge's spin was chosen at a k-point that splits degenerate levels, and in PBEsol unless another came close there, so a higher one may be the true one. Only its likeliest places were calculated, so a lower one may have been missed. Only the nearest neighbours are listed, so longer bonds may be left out.", "The remaining notes are on the crystal's structure and ground state.", "Without spin–orbit coupling, a narrow gap in r²SCAN+rVV10 of a compound of Sb, Te, Hg or Tl can be too wide as well as too narrow.", "With spin–orbit coupling a gap in r²SCAN+rVV10 is usually too narrow, so it needn't be nearer the real one than the gap without."], "caution": "Some of these results are doubtful; see the notes after them.", "structure": {"cell": {"a": 4.766, "b": 17.834, "c": 7.938}, "sites": [["Sr", "4a", 0, 0.0293, 0], ["Sr", "4a", 0, 0.2027, 0.3264], ["Mg", "4a", 0, 0.4051, 0.1545], ["Sb", "4a", 0, 0.1713, 0.7423], ["Sb", "4a", 0, 0.4364, 0.7891]], "relaxed_in": "r²SCAN+rVV10", "starting_structure": "a calculated one, made by putting other elements into a structure from the Materials Project or the Crystallography Open Database and relaxing it with the learned potential PET-OMat"}, "values": {"host_band_gap_eV": 1.36, "stable_charges": null, "transition_levels": [{"charges": "+2/0", "above_valence_band_eV": null, "below_conduction_band_eV": null}, {"charges": "0/-1", "above_valence_band_eV": 0.61, "below_conduction_band_eV": 0.75}]}, "ground_state": {"method": "r²SCAN+rVV10", "program": "our DFT code", "energy_above_hull_meV_per_atom": 0, "magnetic_order": "none"}, "notes_on_the_results": {"notes": ["VASP then ran HSE06 on six of the defect's structures and on the perfect cell, with the atoms held. Those are the states that were stable in r²SCAN or might become so, and the hybrid hasn't tested any other charge. The valence-band top is the perfect cell's highest level, moved by r²SCAN's step from its k-point to the true top, and the gap of 1.4 eV is HSE06's by our DFT code. These values leave out spin–orbit coupling, which narrows the ground state's gap by 0.16 eV.", "The study in r²SCAN has these doubts. The closed shell at a charge of +1 came out unstable beside a stable open one, from whose structure it wasn't started. So a lower form or spin of it may have been missed, and its energy and levels aren't settled. That charge may be the lowest in mid-gap, so the energy there isn't settled. The hybrid ran only on its structures, so a level beside a charge of +1 isn't settled here either.", "As the Fermi level rises through the gap, the defect's charge seems to go from +2 to 0, then −1. (+2/0) isn't settled, and came out 0.35 eV above the valence-band top and 1.01 eV below the conduction-band bottom. It takes more than one electron at once, but there the charge +1 lies 0.10 eV higher, so near that a negative U isn't shown. (0/−1) lies 0.61 eV above the valence-band top and 0.75 eV below the conduction-band bottom.", "Counting from the valence-band top, the study from r²SCAN+rVV10's energies, in the same gap, has (+2/0) unsettled at 0.31 eV; (0/−1) at 0.68 eV. That study's energy at a charge of 0 isn't plain r²SCAN's, whose self-interaction tends to spread a carrier. The trapped hole's energy is taken from its orbital, as calculated in the same structure without that carrier. Not all of that study's levels are settled.", "At a charge of −1, it has 2 Sb at 2.93 to 3.42 Å, 1 Mg at 3.05 Å and 4 Sr at 3.07 to 3.57 Å, and one Sr atom has moved 1.0 Å away from it. At a charge of 0, with one unpaired electron and 50% of the atoms' spin on one Sb, it has 2 Sb at 3.05 to 3.17 Å, 3 Sr at 3.14 to 3.40 Å and 1 Mg at 3.43 Å, and one Sr atom has moved 1.0 Å away from it. At a charge of +2, with one unpaired electron and 66% of the atoms' spin on three Sb, it has 2 Sb at 2.86 to 2.89 Å and 2 Sr at 3.42 to 3.48 Å, and one Sr atom has moved 0.8 Å away from it.", "With self-interaction taken out, the study in r²SCAN traps a hole 0.68 eV from the valence-band top, at a charge of 0. Methods can differ by half an eV or more on such a carrier, even on one structure."]}, "run_times": {"this_property": ["Our DFT code, r²SCAN single point, 2 runs (10 atoms): 13 s (36 k-points) and 25 s (144 k-points) on 4 vCPUs (AMD EPYC).", "Our DFT code, r²SCAN single point with band energies, 3 runs (10 atoms, 36 k-points): from 17 s (bands at 11 k-points) to 43 s (bands at 62 k-points) on 4 vCPUs (AMD EPYC), summing to 80 s.", "Our DFT code, HSE06 single point with band energies (10 atoms, 48 k-points, bands at 2 k-points): 97 s on 16 vCPUs (Intel Xeon).", "Our DFT code, r²SCAN single point with band energies (10 atoms, 72 k-points, bands at 4 k-points): 14 s on 4 vCPUs (Intel Xeon).", "Our DFT code, r²SCAN DFPT Γ-point phonons, permittivity and Born charges with their ground state (10 atoms, 80 k-points, 270-point k-mesh for the density and further k-points of its own for the field's response): 3.3 min on 16 vCPUs (Intel Xeon).", "pydefect, finite-size charge corrections, 38 runs: 2 to 5 s each on 4 vCPUs, summing to 2.0 min.", "Its runs, timed or not, include those on the perfect crystal, and the semilocal search for the defect's structures."]}}